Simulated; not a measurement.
{"formula": "LaBi3Ti3O12", "space_group": "Pc", "property": "piezoelectric response", "method": {"name": "r²SCAN, from the Berry phases and stresses of strained cells, the Born charges and the vibrations at Γ, at 0 K", "program": "dft", "known_error": "In our tests of r²SCAN on three crystals like wurtzite, d₃₃ was 2 to 20% from the measured one, and a soft crystal's coefficients, or those whose electrons' and atoms' parts largely cancel, can be much further off."}, "notes": ["The coefficients are the independent ones of one domain, in Voigt's notation, with x along a and y in the plane of a and b. e is for a held strain, and d for a free crystal. Both change sign in the inverted crystal.", "The values leave out spin–orbit coupling."], "values": {"largest_longitudinal_e_C_per_m2": 6.36, "largest_longitudinal_d_pC_per_N": 41.1, "largest_shear_d_pC_per_N": 80.2, "size_of_hydrostatic_d_pC_per_N": 38.1, "largest_longitudinal_g_mV_m_per_N": 37.9, "largest_thickness_coupling_k2_percent": 22.8, "largest_shear_thickness_coupling_k2_percent": 27.0, "largest_clamped_film_e31f_C_per_m2": 3.42, "largest_harvesting_figure_GPa": 17.4, "e_C_per_m2": {"e11": 0.53, "e12": 1.25, "e13": -0.11, "e15": -0.52, "e24": 4.88, "e26": -0.62, "e31": 2.48, "e32": 3.44, "e33": 4.73, "e35": -0.54}, "d_pC_per_N": {"d11": 1.1, "d12": 6.0, "d13": -1.9, "d15": -8.9, "d24": 79.8, "d26": -8.2, "d31": 2.5, "d32": 12.8, "d33": 22.5, "d35": -8.2}, "elastic_constants_GPa": {"C11": 132, "C12": 67.8, "C13": 53.9, "C22": 214, "C23": 25.7, "C33": 189, "C44": 61.1, "C55": 62.0, "C66": 68.1, "C15": -8.9, "C25": 5.8, "C35": -4.0, "C46": -0.8}}, "structure": {"cell": {"a": 16.846, "b": 5.402, "c": 5.427, "beta": 98.96}, "sites": [["La", "2a", 0.0004, 0.2475, -0.0105], ["Bi", "2a", 0.2645, 0.2603, 0.1835], ["Bi", "2a", 0.5552, 0.2296, 0.3373], ["Bi", "2a", 0.7089, 0.2717, 0.917], ["Ti", "2a", 0.129, 0.2508, 0.5686], ["Ti", "2a", 0.388, 0.2464, 0.6951], ["Ti", "2a", 0.8743, 0.2514, 0.4296], ["O", "2a", 0.0153, 0.2063, 0.4981], ["O", "2a", 0.1158, 0.4556, 0.2483], ["O", "2a", 0.141, 0.0432, 0.8481], ["O", "2a", 0.2478, 0.319, 0.5858], ["O", "2a", 0.3533, 0.0283, 0.9398], ["O", "2a", 0.3766, 0.4522, 0.375], ["O", "2a", 0.4922, 0.1967, 0.7401], ["O", "2a", 0.6311, 0.4911, 0.6027], ["O", "2a", 0.6314, 0.0095, 0.1016], ["O", "2a", 0.7688, 0.3006, 0.3683], ["O", "2a", 0.8901, 0.0072, 0.178], ["O", "2a", 0.9074, 0.4961, 0.6953]], "relaxed_in": "r²SCAN", "starting_structure": "a calculated one from the Materials Project"}, "ground_state": {"method": "r²SCAN", "program": "dft", "energy_above_hull_meV_per_atom": 0, "magnetic_order": "none"}, "notes_on_the_results": {"notes": ["The longitudinal e is largest in size along (x, y, z) = (0.00, 0.69, 0.72), at +6.36 C/m². Of that, −0.11 comes from the electrons with the atoms held, and +6.47 from the atoms' shifts.", "A plate's most nearly longitudinal thickness vibration has a coupling k² of up to 22.8%, with the plate's normal along (x, y, z) = (0.00, 0.61, 0.80). Along it, the static permittivity with the cell held is 86.7, and the stiffness against stretching is 173 GPa. A shear thickness vibration's k² is up to 27.0%, with the normal along b. Its motion is along (x, y, z) = (−0.22, 0.00, 0.98), with an e of 4.90 C/m² in size and a stiffness at zero field of 61.7 GPa. The static permittivity along that normal is 118.", "In a film that its substrate holds in the plane, the transverse coefficient e₃₁,f, which is the charge on its faces for a stretch in the plane, is up to 3.42 C/m² in size, with the film's normal along (x, y, z) = (0.80, 0.40, 0.45). With that normal, e₃₁,f is +3.42 C/m² for a stretch along (x, y, z) = (0.60, −0.55, −0.57), against −0.15 for one across that. Of the +3.42, +0.04 comes from the electrons with the atoms held, and +3.38 from the atoms' shifts. The harvesting figure e₃₁,f²/ε is up to 17.4 GPa, with the normal along (x, y, z) = (0.76, 0.25, 0.60), where e₃₁,f is 3.35 C/m² in size and the film's relative permittivity is 72.8.", "In size, the largest longitudinal d is 41.1 pC/N, along (x, y, z) = (−0.04, 0.75, 0.66). The largest voltage coefficient g of a plate with electrodes on its faces, which is d over the free crystal's permittivity, both along its normal, is 37.9 mV m/N, along (x, y, z) = (−0.05, 0.60, 0.80). The largest shear coefficient of any cut is 80.2 pC/N in size, with the field along b, and the shear in a plane that contains the field. The hydrostatic coefficient, which is the polarisation that an equal pressure on all sides gives, is 38.1 pC/N in size.", "The remaining notes are on the crystal's structure and ground state.", "Without spin–orbit coupling, a wide gap in r²SCAN of an oxide of Bi is typically within about 10% of the measured edge of absorption."]}, "run_times": {"this_property": ["r²SCAN DFPT Γ-point phonons, permittivity and Born charges with their ground state (38 atoms, 40 k-points, further k-points of its own for the field's response): 4.7 min on 16 vCPUs (AMD EPYC).", "r²SCAN DFPT Γ-point phonons with their ground state (38 atoms, 120 k-points): 27 min on 16 vCPUs (AMD EPYC).", "r²SCAN single point with Berry-phase polarisation, 9 runs (38 atoms, 50 k-points): 15 to 57 s each on 16 vCPUs, summing to 4.7 min.", "Together these used 9.6 vCPU-hours."]}}